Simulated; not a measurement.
{"property": "adsorption energy", "adsorbate": "F", "adsorbate_name": "fluorine atom", "adsorbate_formula": "F", "surface": "bare α-Al₂O₃(1-102)", "series": ["Adsorption of single atoms on bare α-Al₂O₃(1-102), changing the element", "Adsorption of the radicals CH3, NH2, OH and F on bare α-Al₂O₃(1-102), changing the element", "Adsorption of F on bare Al₂O₃, changing its form and face", "Adsorption of F on α-Al₂O₃(1-102), changing how the surface is ended"], "definition": "The energy of the slab with one adsorbate, less those of the relaxed clean slab and the free adsorbate, so that a negative one means binding. It has no zero-point, thermal or spin–orbit term.", "method": "Plane-wave PAW DFT, with a dipole correction and Gaussian smearing of 0.01 eV, extrapolated to none. r²SCAN+rVV10 relaxed the slabs at a cutoff of 570 eV with the Γ point. rev-vdW-DF2, RPBE-D3 and HSE06-D3 are self-consistent single points on those structures, at 510 eV. D3 is the dftd3 library's, with zero damping for RPBE and Becke–Johnson damping for HSE06. The free adsorbate is in a box, at Γ. The DFT code's cutoffs are the middle of a smooth edge, and its single points have its search for lower electronic states. Its runs with the adsorbate are spin-polarised, with the total moment held. This state may have a partly filled band, so it and the clean slab also had single points with a Γ-centred 3×3 mesh. Those move its energy in r²SCAN+rVV10 only by 0.00 eV, and the first mesh's values are kept.", "slab": "The slab was cut from the bulk crystal, with 3 layers of five planes, of which the lowest is held. Its back is bare and relaxed. Its cell has 90 O and 60 Al, and one adsorbate on one side, which is 0.82 per nm².", "search": "The learned potential PET-MAD with D3 proposed poses from 64 starts and 8 further moves. DFT took a few steps in 2 trials, and went on to relax 2. The search didn't look for reactions with the surface or for sites beneath it, which may lie lower. Starts were put in contact, so a barrier may lie between the gas and a structure here.", "known_errors": "Against 25 measured energies of small molecules on bare MgO, TiO₂ and ZnO, r²SCAN+rVV10 passed our check. It missed them by 0.12 eV on average (20% of their mean), always binding too strongly, and changes between like cases by 0.08 eV (23%). The other methods' errors in the energies were 9% in rev-vdW-DF2, 17% in RPBE-D3, 24% in HSE06-D3 and 19% in ωB97M-V. None of those adsorbates had F, so this case counts as unchecked. In 76 adsorptions of molecules on silicon and, less often, its oxide and nitride, mostly weak ones, the mean differences from our values corrected to CCSD(T) were 8% (0.05 eV) for r²SCAN+rVV10, 10% for rev-vdW-DF2, 12% for ωB97M-V, 15% for RPBE-D3 and 17% for HSE06-D3. In 70 random cases, two searches that were at least as thorough as this one differed by over 0.05 eV in five (by up to 1.2 eV, or about 50%), and in a sixth only one of them found a minimum with the molecule whole. So a lower structure is missed in a few per cent or more. In 25 cases, 1.3 to 2 times the area moved the energy by 0.02 eV on average (1%), and 0.19 at most. In 27 cases on nine crystalline faces, a slab half as thick again moved it by 0.01 eV on average (1%) and 0.08 at most, but on rutile TiO₂(110) the thickness moved it by up to 0.3 eV (12%).", "doubts": ["Some of these results are doubtful; see the notes after them."], "adsorption_energy_eV": {"r²SCAN+rVV10": -2.92, "rev-vdW-DF2": -3.24, "RPBE-D3": -2.99, "HSE06-D3": -2.33}, "the_same_from_half_of_F2_eV": {"r²SCAN+rVV10": -2.06, "rev-vdW-DF2": -2.07, "RPBE-D3": -2.01, "HSE06-D3": -1.56}, "in_r²SCAN+rVV10": {"geometry": {"about": "A bond here is a distance within 0.4 Å of the sum of two covalent radii, or 0.3 Å with H.", "binding": "It is bonded to 1 Al of the surface.", "bonds_to_the_surface": {"adsorbate F to surface Al (which had bonds to 5 O)": {"ang": [1.67], "bond_index_ICOBI": [0.61]}}, "height_of_its_lowest_F_over_the_outermost_O_ang": 1.55, "largest_move_in_the_slab_but_for_H_ang": {"Al": 0.45}, "shortest_distance_to_its_periodic_images_ang": 10.8}, "parts_of_the_energy_eV": {"straining_the_slab": 1.46, "joining_the_two_in_those_shapes": -4.38}, "rVV10's_term_within_the_whole_eV": -0.06, "bader_charges_e": {"net_on_the_adsorbate's_atoms": -0.89, "at_its_closest_bonds_before_and_after": {"surface Al (which had bonds to 5 O)": [2.58, 2.61]}}, "shift_of_the_vacuum_level_on_adsorption_eV": 0.61, "moments_muB": {"free_adsorbate": 1.0, "clean_slab": 0.0, "slab_with_the_adsorbate": 1.0, "of_which_on_the_adsorbate_by_hirshfeld": 0.0, "largest_on_an_atom_of_the_slab": {"O": 0.41}}, "vibrations": {"about": "Harmonic and unscaled. The slab is fixed but for atoms bonded to the adsorbate (unless 6.5 or more times as heavy as their partner), so some modes are partly the slab's. The zero-point change is with all of it fixed. The adsorbed list has only modes with over 12% of their kinetic energy on the adsorbate. Modes against the surface are rough, and those under 100 cm⁻¹ aren't listed.", "adsorbed_per_cm": [790], "change_of_zero_point_energy_on_adsorption_eV": 0.06}, "structure": {"about": "In Å, from the slab's nearest atom, with z along the outward normal.", "cell_ang": [[10.798, 0.0, 0.0], [0.674, 11.272, 0.0], [0.0, 0.0, 26.0]], "adsorbate": ["F -0.51 0.37 1.54"], "nearest_atoms_of_the_slab": ["Al 0.00 0.00 0.00", "O -0.13 1.69 -0.93", "O -0.02 -1.95 0.01", "O 1.81 -0.07 -0.02", "O -1.79 -0.37 -0.90", "O -2.36 2.21 -0.02", "Al -0.99 3.35 -0.39", "Al -1.89 1.34 -1.67", "Al -3.42 -1.14 -0.38", "O 2.32 2.57 -0.01"]}}, "orbital_levels_from_the_vacuum_eV": {"about": "A thin slab's edges differ from a thick crystal's, and may be those of either face. An empty level within 1.2 eV of the vacuum is left out.", "r²SCAN+rVV10": {"clean_slab_over_the_whole_zone": {"highest_filled": -6.55, "lowest_empty": -1.76}, "free_adsorbate": {"highest_filled": -10.74, "lowest_empty": -8.07}, "with_the_adsorbate_on_the_mesh": {"highest_filled": -7.1, "lowest_empty": -6.97, "shares_of_those_on_the_adsorbate": [0.02, 0.0]}}, "HSE06": {"clean_slab_over_the_whole_zone": {"highest_filled": -7.35, "lowest_empty": -1.57}, "free_adsorbate": {"highest_filled": -12.13, "lowest_empty": -7.11}, "with_the_adsorbate_on_the_mesh": {"highest_filled": -7.83, "lowest_empty": -6.9, "shares_of_those_on_the_adsorbate": [0.01, 0.0]}}}, "notes_on_the_results": {"doubts": ["With the adsorbate the slab has little or no gap in r²SCAN+rVV10, so the energy may depend more than usual on the cell, the mesh and the functional."]}, "runs_below": "They are those on the slab with its adsorbate, and any that ran out of memory. The references' had like inputs, and are left out with their warnings. The first steps were stopped after six on purpose, which the DFT code can call a failure.", "run_times": ["search for poses with the learned potential PET-MAD-S 1.6.0 and D3 (151 atoms): 565 s on 16 vCPUs (Intel Xeon).", "r²SCAN+rVV10 first steps from several poses in the DFT code (151 atoms): 362 s on 8 vCPUs (AMD EPYC).", "r²SCAN+rVV10 relaxation, 2 runs (151 atoms): 186 to 234 s each on 8 vCPUs (AMD EPYC).", "r²SCAN+rVV10 forces at displaced structures, for vibrations, in the DFT code (151 atoms): 1,007 s on 8 vCPUs (AMD EPYC).", "r²SCAN+rVV10 single point (151 atoms): 398 s on 8 vCPUs (AMD EPYC).", "rev-vdW-DF2 and RPBE single points (151 atoms): 115 s on 8 vCPUs (AMD EPYC).", "HSE06 single point (151 atoms): 26 s on one H200.", "r²SCAN+rVV10 single point (151 atoms): 897 s on 16 vCPUs (Intel Xeon)."]}